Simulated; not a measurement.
{"formula": "Hf3TiN4", "space_group": "Pm-3m", "property": "dilute substitutional solute", "of": {"solute": "Rh"}, "method": {"name": "r²SCAN supercell, relaxed in a fixed cell and corrected for its strain", "program": "dft", "known_error": "In pure non-magnetic metals, plain r²SCAN missed 22 measured heats of solution by 0.13 eV on average and up to 0.5, 32 changes of volume by 0.6 Å³ and up to 3.8, with transition metals' the worst, and 18 bindings with a vacancy by 0.07 eV and up to 0.2, and all three heats at saturation were 0.3 to 0.7 eV too high; no compound was checked; no magnet was checked in this functional."}, "notes": ["Those differ slightly, which adds to the error of any difference between the runs, and can by itself fail a check.", "One atom of Rh took the place of one of Ti or Hf or N in an antiferromagnetic supercell of 96 atoms that repeats every 10.0 Å, and the atoms were relaxed in the fixed cell. Each of six unlike sites was calculated.", "No site between the atoms was calculated. Each relaxation kept its starting symmetry, so a lower form with less would have been missed. Zero-point motion and the entropy of vibrations are left out.", "An element's sites are numbered in the order in which the structure lists them.", "The values leave out spin–orbit coupling."], "caution": "Some of these results are doubtful; see the notes after them.", "structure": {"cell": {"a": 4.469}, "sites": [["Hf", "3c", 0, 0.5, 0.5], ["Ti", "1a", 0, 0, 0], ["N", "1b", 0.5, 0.5, 0.5], ["N", "3d", 0.5, 0, 0]], "relaxed_in": "r²SCAN", "starting_structure": "an ordered model of a disordered alloy, made by putting other elements into a structure from the Materials Project or the Crystallography Open Database and relaxing it with the learned potential PET-OMat"}, "values": {"heat_of_solution_from_its_element_eV": null, "heat_of_solution_at_saturation_eV": null, "change_of_volume_Å3_per_solute_atom": null}, "ground_state": {"method": "r²SCAN", "program": "dft", "energy_above_hull_meV_per_atom": 42, "magnetic_order": "antiferromagnetic"}, "notes_on_the_results": {"notes": ["With the Rh on Ti, a check fails. It changes the moments of atoms over 5.5 Å away by up to 0.7 μB, so the supercell has left the crystal's magnetic state. So the numbers below are only as calculated, and none counts as a value.", "Its heat of solution on Ti is 1.78 eV, counted from fcc Rh (space group Fm-3m). That is for the growth of the host that favours the solute most, with a chemical potential, counted from the element at 0 K, of −2.13 eV for Ti, in equilibrium with solid TiN from the Materials Project and solid Hf₁₁N₁₂ from OQMD. It would be 2.55 eV on Hf, 2.57 eV on Hf, 3.02 eV on N2, 3.02 eV on N2 and 4.67 eV on N1, in the growth that favours each. So those differences aren't site preferences. In a growth in which the host is poorest in Ti, the Rh prefers the site of Ti to that of Hf by 0.77 eV. In a growth in which the host is poorest in Hf, the Rh prefers the site of Ti to that of Hf by 0.77 eV. In a growth in which the host is poorest in N, the Rh prefers the site of Ti to that of N2 by 0.07 eV. At saturation the heat on Ti is 2.29 eV, with chemical potentials, counted from the elements at 0 K, of −0.51 eV for Rh and −2.13 eV for Ti, in equilibrium with solid TiN from the Materials Project, solid Hf₁₁N₁₂ from OQMD and solid RhHf₂N₂ (structure by analogy). That heat depends on how stable solid Hf₁₁N₁₂ and solid RhHf₂N₂ really are, for which only a predicted structure was used. The higher that is, the less dissolves. The host lies 42 meV per atom above its competing phases, which set the chemical potentials. Its own atoms' are on average that much higher, and one element's may be several times that, which would shift the heats.", "Relaxing moves the nearest atoms: 6 N by 0.13 Å outwards on average. By the cell's stress and the host's bulk modulus, each atom of Rh would swell the crystal by 2.7 Å³, or 24% of a mean atom's volume. The Rh has a moment of 1.38 μB. A real solute's may fluctuate or be screened, which this calculation can't show, and its size and heat depend on it. The cell has a net moment of 2.58 μB, along the solute's.", "With the Rh on N2, a check fails. It changes the moments of atoms over 5.5 Å away by up to 0.6 μB, so the supercell has left the crystal's magnetic state. That bears on no value, but does on any figure above for that site or pair.", "The remaining notes are on the crystal's structure and ground state.", "Only some starts reach its moments, and DFT often gives such a metal moments that the real one lacks, so this one's may not be real.", "Relaxing the crystal in its magnetic order failed or led to another order, so its structure is not its own minimum."]}, "run_times": {"this_property": ["Choice of a supercell: 2 s on 16 vCPUs (AMD EPYC).", "r²SCAN single point, 13 runs (spin-polarised): from 64 s (16 atoms, 864 k-points) to 7.1 min (96 atoms, 18 k-points) on 16 vCPUs, summing to 46 min.", "r²SCAN single point, 6 runs (96 atoms, 144 k-points, spin-polarised): 7.6 to 55 min each on 32 vCPUs, summing to 2.0 h.", "r²SCAN relaxation in a fixed cell, with its SCF unconverged, 6 runs (96 atoms, 18 k-points, spin-polarised): from 29 min to 82 min (2 steps) on 16 vCPUs (AMD EPYC), summing to 4.8 h.", "r²SCAN relaxation in a fixed cell, 6 runs (96 atoms, 18 k-points, spin-polarised): from 2.4 h (4 steps) to 4.4 h (6 steps) on 32 vCPUs (Intel Xeon), summing to 22 h.", "r²SCAN relaxation in a fixed cell, 9 runs (96 atoms, 18 k-points, spin-polarised): from 2.5 min (2 steps) to 13 min (8 steps) on 16 vCPUs, summing to 58 min.", "r²SCAN single point, 2 runs (96 atoms, 18 k-points, spin-polarised): 47 to 53 min each on 16 vCPUs (AMD EPYC).", "Together these used 890 vCPU-hours.", "Its runs, timed or not, include those on the perfect crystal, but not any shared ones behind its elements' energies and its competing phases."]}}